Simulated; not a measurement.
{"formula": "CoGe2", "space_group": "Fm-3m", "property": "Bader charges", "method": {"name": "r²SCAN, with Bader's analysis of the density", "program": "our DFT code", "known_error": "In our tests on over 100 crystals, our DFT code's and VASP's mean charges of an element differed by 0.01 e in the median, and by about 0.3 e at most, in perchlorates, where our DFT code's match a calculation with all the electrons."}, "notes": ["A Bader charge is not an oxidation state: in a salt it's usually smaller, and in an alloy it also counts how the atoms share the space.", "Our own script averages the atoms' charges, and gives any maximum of the density on a bond between two like atoms of a non-metal or metalloid to those atoms.", "Electrons between the atoms, as in an electride, count as an atom's unless the density has a maximum there.", "The remaining notes are on the crystal's structure and ground state.", "r²SCAN puts the magnetic metals Cr, Fe and Co too low in energy beside many of their compounds, so one that has been made can seem unstable, most of all where that element is among its competing phases."], "values": {"mean_charges_e": {"Co": -0.35, "Ge": 0.17}, "mean_basin_volumes_Å3": {"Co": 12.4, "Ge": 15.8}}, "structure": {"cell": {"a": 5.601}, "sites": [["Co", "4a", 0, 0, 0], ["Ge", "8c", 0.25, 0.25, 0.25]], "relaxed_in": "r²SCAN", "starting_structure": "a calculated one from the Alexandria database"}, "ground_state": {"method": "r²SCAN", "program": "our DFT code", "energy_above_hull_meV_per_atom": 62, "magnetic_order": "none"}, "run_times": {"this_property": ["Our DFT code, r²SCAN single point with Bader charges (3 atoms, 17×17×17 k-mesh): 8 s on 4 vCPUs (AMD EPYC)."]}}